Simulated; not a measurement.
{"series": "On the (100) face of a rock-salt oxide, a metal atom takes 2 acnac", "what_changes": "the compound", "about": "These values are gathered from the members' own records, and the series may have further members that aren't given here. A pair of members is compared in the methods that have both. The methods disagree on it if two put it in opposite orders, each by more than any stated margin, and it's otherwise too close to tell if one is within that margin. Signs are counted likewise. A percentage is null where the mean size is within the margin. Agreement between methods doesn't show that they're right.", "quantities": [{"quantity": "the energy to take up the last ligand from its acid, in eV", "methods_and_checks": ["A model of a step in thermal atomic layer etching. Materials and reagents are varied systematically, so this pair needn't be a known or workable etch. Each value is the energy of its equation's right side less the left, so a large positive one is a very unfavourable step. What isn't in square brackets is a gas. Each gas is the one written molecule, though some would condense or form dimers, as those of Al and Ga do strongly. Plane-wave PAW DFT, with no zero-point terms. Learned potentials proposed the structures, r²SCAN+rVV10 converged them, and any other method is a single point on those. RPBE has no dispersion term, so can put a state that dispersion binds, as it does a large adsorbed molecule, far too high. This sort missed our check against whether acetylacetone etches oxide powders continuously, a little or not at all, which tests only an order. Over 9 cases, the energy of an atom's whole removal from one flat face in r²SCAN+rVV10 put 7 of 20 like pairs (35%) in the measured order, where the mark was 75% and chance gives 50%. So these energies alone don't tell which oxides an acid etches. No other acid was tested. Split afterwards, 4 of 6 pairs of one valence were right, but only 3 of the other 14. The likely reason is that these energies lack the entropy of the gas that is used up, and so favour a metal that takes more ligands. With two or more ligands on the atom, one search alone can miss a far lower form. "], "members": [{"member": "CoO", "note": "[Co with 1 acnac, 1 H] + Hacnac → [Co with 2 acnac, 2 H]. In r²SCAN+rVV10 another spin of the surface lies within 0.3 eV, which the other methods didn't calculate and may prefer. With 2 acnac, the Co atom has moved 3.0 Å from its site, and is already partly removed. acnac is 4-iminopent-2-en-2-olate. HSE06-D3(BJ) and rev-vdW-DF2 are less sure here. Its own record lists a doubt.", "r²SCAN+rVV10": -1.88, "HSE06-D3(BJ)": -1.6, "rev-vdW-DF2": -1.88, "RPBE": -0.14}, {"member": "MgO", "note": "[Mg with 1 acnac, 1 H] + Hacnac → [Mg with 2 acnac, 2 H]. With 2 acnac, the Mg atom has moved 3.0 Å from its site, and is already partly removed. acnac is 4-iminopent-2-en-2-olate.", "r²SCAN+rVV10": -1.33, "HSE06-D3(BJ)": -1.38, "rev-vdW-DF2": -1.05, "RPBE": 0.17, "ωB97M-V": -1.37}, {"member": "NiO", "note": "[Ni with 1 acnac, 1 H] + Hacnac → [Ni with 2 acnac, 2 H]. With 2 acnac, the Ni atom has moved 2.9 Å from its site, and is already partly removed. acnac is 4-iminopent-2-en-2-olate. HSE06-D3(BJ) and rev-vdW-DF2 are less sure here.", "r²SCAN+rVV10": -1.88, "HSE06-D3(BJ)": -1.59, "rev-vdW-DF2": -1.69, "RPBE": 0.05, "ωB97M-V": -1.64}], "agreement": {"margin": 0.03, "all methods but RPBE": {"on_each_member's_sign": {"agree": 3, "disagree": 0}, "on_each_pair's_order": {"agree": 2, "disagree": 0, "too_close_to_tell": 1}}, "all methods": {"on_each_member's_sign": {"agree": 1, "disagree": 2}, "on_each_pair's_order": {"agree": 2, "disagree": 0, "too_close_to_tell": 1}}, "HSE06-D3(BJ) against r²SCAN+rVV10": {"on_each_member's_sign": {"agree": 3, "disagree": 0}, "on_each_pair's_order": {"agree": 2, "disagree": 0, "too_close_to_tell": 1}, "mean_difference": 0.173, "mean_absolute_difference_as_percent_of_the_mean_size": 12.2, "mean_absolute_difference_in_changes_between_members_as_percent_of_their_mean_size": 61.8}, "rev-vdW-DF2 against r²SCAN+rVV10": {"on_each_member's_sign": {"agree": 3, "disagree": 0}, "on_each_pair's_order": {"agree": 2, "disagree": 0, "too_close_to_tell": 1}, "mean_difference": 0.157, "mean_absolute_difference_as_percent_of_the_mean_size": 9.2, "mean_absolute_difference_in_changes_between_members_as_percent_of_their_mean_size": 50.9}, "ωB97M-V against r²SCAN+rVV10": {"on_each_member's_sign": {"agree": 2, "disagree": 0}, "on_each_pair's_order": {"agree": 1, "disagree": 0}, "mean_difference": 0.1, "mean_absolute_difference_as_percent_of_the_mean_size": 8.7, "mean_absolute_difference_in_changes_between_members_as_percent_of_their_mean_size": 50.9}, "RPBE against r²SCAN+rVV10": {"on_each_member's_sign": {"agree": 1, "disagree": 2}, "on_each_pair's_order": {"agree": 2, "disagree": 0, "too_close_to_tell": 1}, "mean_difference": 1.72, "mean_absolute_difference_as_percent_of_the_mean_size": 101.6, "mean_absolute_difference_in_changes_between_members_as_percent_of_their_mean_size": 78.2}}}, {"quantity": "the energy for the atom to leave with its ligands, in eV", "methods_and_checks": ["A model of a step in thermal atomic layer etching. Materials and reagents are varied systematically, so this pair needn't be a known or workable etch. Each value is the energy of its equation's right side less the left, so a large positive one is a very unfavourable step. What isn't in square brackets is a gas. Each gas is the one written molecule, though some would condense or form dimers, as those of Al and Ga do strongly. Plane-wave PAW DFT, with no zero-point terms. Learned potentials proposed the structures, r²SCAN+rVV10 converged them, and any other method is a single point on those. RPBE has no dispersion term, so can put a state that dispersion binds, as it does a large adsorbed molecule, far too high. This sort missed our check against whether acetylacetone etches oxide powders continuously, a little or not at all, which tests only an order. Over 9 cases, the energy of an atom's whole removal from one flat face in r²SCAN+rVV10 put 7 of 20 like pairs (35%) in the measured order, where the mark was 75% and chance gives 50%. So these energies alone don't tell which oxides an acid etches. No other acid was tested. Split afterwards, 4 of 6 pairs of one valence were right, but only 3 of the other 14. The likely reason is that these energies lack the entropy of the gas that is used up, and so favour a metal that takes more ligands. With two or more ligands on the atom, one search alone can miss a far lower form. "], "members": [{"member": "CoO", "note": "[Co with 2 acnac, 2 H] → [vacancy, 2 H] + Co(acnac)₂. In r²SCAN+rVV10 another spin of the surface lies within 0.3 eV, which the other methods didn't calculate and may prefer. With 2 acnac, the Co atom has moved 3.0 Å from its site, and is already partly removed. In r²SCAN+rVV10 another spin of Co(acnac)₂ lies within 0.3 eV, which the other methods didn't calculate and may prefer. The Co ion's spin changes, on which methods differ much. HSE06-D3(BJ) and rev-vdW-DF2 are less sure here. Its own record lists a doubt.", "r²SCAN+rVV10": 2.5, "HSE06-D3(BJ)": 2.85, "rev-vdW-DF2": 1.39, "RPBE": -1.14}, {"member": "MgO", "note": "[Mg with 2 acnac, 2 H] → [vacancy, 2 H] + Mg(acnac)₂. With 2 acnac, the Mg atom has moved 3.0 Å from its site, and is already partly removed.", "r²SCAN+rVV10": 2.84, "HSE06-D3(BJ)": 3.33, "rev-vdW-DF2": 2.34, "RPBE": 0.23, "ωB97M-V": 2.91}, {"member": "NiO", "note": "[Ni with 2 acnac, 2 H] → [vacancy, 2 H] + Ni(acnac)₂. With 2 acnac, the Ni atom has moved 2.9 Å from its site, and is already partly removed. The Ni ion's spin changes, on which methods differ much. HSE06-D3(BJ) and rev-vdW-DF2 are less sure here.", "r²SCAN+rVV10": 2.73, "HSE06-D3(BJ)": 2.8, "rev-vdW-DF2": 1.54, "RPBE": -1.09, "ωB97M-V": 2.83}], "agreement": {"margin": 0.03, "all methods but RPBE": {"on_each_member's_sign": {"agree": 3, "disagree": 0}, "on_each_pair's_order": {"agree": 2, "disagree": 1}}, "all methods": {"on_each_member's_sign": {"agree": 1, "disagree": 2}, "on_each_pair's_order": {"agree": 2, "disagree": 1}}, "HSE06-D3(BJ) against r²SCAN+rVV10": {"on_each_member's_sign": {"agree": 3, "disagree": 0}, "on_each_pair's_order": {"agree": 2, "disagree": 1}, "mean_difference": 0.303, "mean_absolute_difference_as_percent_of_the_mean_size": 11.3, "mean_absolute_difference_in_changes_between_members_as_percent_of_their_mean_size": 123.5}, "rev-vdW-DF2 against r²SCAN+rVV10": {"on_each_member's_sign": {"agree": 3, "disagree": 0}, "on_each_pair's_order": {"agree": 3, "disagree": 0}, "mean_difference": -0.933, "mean_absolute_difference_as_percent_of_the_mean_size": 34.7, "mean_absolute_difference_in_changes_between_members_as_percent_of_their_mean_size": 202.9}, "ωB97M-V against r²SCAN+rVV10": {"on_each_member's_sign": {"agree": 2, "disagree": 0}, "on_each_pair's_order": {"agree": 1, "disagree": 0}, "mean_difference": 0.085, "mean_absolute_difference_as_percent_of_the_mean_size": 3.1, "mean_absolute_difference_in_changes_between_members_as_percent_of_their_mean_size": 27.3}, "RPBE against r²SCAN+rVV10": {"on_each_member's_sign": {"agree": 1, "disagree": 2}, "on_each_pair's_order": {"agree": 3, "disagree": 0}, "mean_difference": -3.36, "mean_absolute_difference_as_percent_of_the_mean_size": 124.8, "mean_absolute_difference_in_changes_between_members_as_percent_of_their_mean_size": 355.9}}}, {"quantity": "the energy of the whole removal from this site, in eV", "methods_and_checks": ["A model of a step in thermal atomic layer etching. Materials and reagents are varied systematically, so this pair needn't be a known or workable etch. Each value is the energy of its equation's right side less the left, so a large positive one is a very unfavourable step. What isn't in square brackets is a gas. Each gas is the one written molecule, though some would condense or form dimers, as those of Al and Ga do strongly. Plane-wave PAW DFT, with no zero-point terms. Learned potentials proposed the structures, r²SCAN+rVV10 converged them, and any other method is a single point on those. RPBE has no dispersion term, so can put a state that dispersion binds, as it does a large adsorbed molecule, far too high. This sort missed our check against whether acetylacetone etches oxide powders continuously, a little or not at all, which tests only an order. Over 9 cases, the energy of an atom's whole removal from one flat face in r²SCAN+rVV10 put 7 of 20 like pairs (35%) in the measured order, where the mark was 75% and chance gives 50%. So these energies alone don't tell which oxides an acid etches. No other acid was tested. Split afterwards, 4 of 6 pairs of one valence were right, but only 3 of the other 14. The likely reason is that these energies lack the entropy of the gas that is used up, and so favour a metal that takes more ligands. With two or more ligands on the atom, one search alone can miss a far lower form. "], "members": [{"member": "CoO", "note": "[surface] + 2 Hacnac → [vacancy, 2 H] + Co(acnac)₂. In r²SCAN+rVV10 another spin of Co(acnac)₂ lies within 0.3 eV, which the other methods didn't calculate and may prefer. The Co ion's spin changes, on which methods differ much. HSE06-D3(BJ) and rev-vdW-DF2 are less sure here. Its own record lists a doubt.", "r²SCAN+rVV10": -0.68, "HSE06-D3(BJ)": 0.09, "rev-vdW-DF2": -1.7, "RPBE": -1.11}, {"member": "MgO", "note": "[surface] + 2 Hacnac → [vacancy, 2 H] + Mg(acnac)₂.", "r²SCAN+rVV10": 0.52, "HSE06-D3(BJ)": 0.79, "rev-vdW-DF2": 0.57, "RPBE": 0.56, "ωB97M-V": 0.54}, {"member": "NiO", "note": "[surface] + 2 Hacnac → [vacancy, 2 H] + Ni(acnac)₂. The Ni ion's spin changes, on which methods differ much. HSE06-D3(BJ) is less sure here.", "r²SCAN+rVV10": -0.36, "HSE06-D3(BJ)": 0.11, "rev-vdW-DF2": -1.08, "RPBE": -0.66, "ωB97M-V": 0.09}], "agreement": {"margin": 0.03, "all methods but RPBE": {"on_each_member's_sign": {"agree": 1, "disagree": 2}, "on_each_pair's_order": {"agree": 2, "disagree": 0, "too_close_to_tell": 1}}, "all methods": {"on_each_member's_sign": {"agree": 1, "disagree": 2}, "on_each_pair's_order": {"agree": 2, "disagree": 0, "too_close_to_tell": 1}}, "HSE06-D3(BJ) against r²SCAN+rVV10": {"on_each_member's_sign": {"agree": 1, "disagree": 2}, "on_each_pair's_order": {"agree": 2, "disagree": 0, "too_close_to_tell": 1}, "mean_difference": 0.503, "mean_absolute_difference_as_percent_of_the_mean_size": 96.8, "mean_absolute_difference_in_changes_between_members_as_percent_of_their_mean_size": 41.7}, "rev-vdW-DF2 against r²SCAN+rVV10": {"on_each_member's_sign": {"agree": 3, "disagree": 0}, "on_each_pair's_order": {"agree": 3, "disagree": 0}, "mean_difference": -0.563, "mean_absolute_difference_as_percent_of_the_mean_size": 114.7, "mean_absolute_difference_in_changes_between_members_as_percent_of_their_mean_size": 89.2}, "ωB97M-V against r²SCAN+rVV10": {"on_each_member's_sign": {"agree": 1, "disagree": 1}, "on_each_pair's_order": {"agree": 1, "disagree": 0}, "mean_difference": 0.235, "mean_absolute_difference_as_percent_of_the_mean_size": 53.4, "mean_absolute_difference_in_changes_between_members_as_percent_of_their_mean_size": 48.9}, "RPBE against r²SCAN+rVV10": {"on_each_member's_sign": {"agree": 3, "disagree": 0}, "on_each_pair's_order": {"agree": 3, "disagree": 0}, "mean_difference": -0.23, "mean_absolute_difference_as_percent_of_the_mean_size": 49.4, "mean_absolute_difference_in_changes_between_members_as_percent_of_their_mean_size": 39.2}}}, {"quantity": "the energy of the whole removal from the bulk crystal, in eV", "methods_and_checks": ["A model of a step in thermal atomic layer etching. Materials and reagents are varied systematically, so this pair needn't be a known or workable etch. Each value is the energy of its equation's right side less the left, so a large positive one is a very unfavourable step. What isn't in square brackets is a gas. Each gas is the one written molecule, though some would condense or form dimers, as those of Al and Ga do strongly. Plane-wave PAW DFT, with no zero-point terms. Learned potentials proposed the structures, r²SCAN+rVV10 converged them, and any other method is a single point on those. RPBE has no dispersion term, so can put a state that dispersion binds, as it does a large adsorbed molecule, far too high. This sort missed our check against whether acetylacetone etches oxide powders continuously, a little or not at all, which tests only an order. Over 9 cases, the energy of an atom's whole removal from one flat face in r²SCAN+rVV10 put 7 of 20 like pairs (35%) in the measured order, where the mark was 75% and chance gives 50%. So these energies alone don't tell which oxides an acid etches. No other acid was tested. Split afterwards, 4 of 6 pairs of one valence were right, but only 3 of the other 14. The likely reason is that these energies lack the entropy of the gas that is used up, and so favour a metal that takes more ligands. With two or more ligands on the atom, one search alone can miss a far lower form. "], "members": [{"member": "CoO", "note": "[Co's share of the crystal] + 2 Hacnac → Co(acnac)₂ + H₂O. In r²SCAN+rVV10 another spin of Co(acnac)₂ lies within 0.3 eV, which the other methods didn't calculate and may prefer. The Co ion's spin changes, on which methods differ much. Its own record lists a doubt.", "r²SCAN+rVV10": -0.02, "HSE06-D3(BJ)": 0.38, "rev-vdW-DF2": -0.7, "RPBE": -0.91}, {"member": "MgO", "note": "[Mg's share of the crystal] + 2 Hacnac → Mg(acnac)₂ + H₂O.", "r²SCAN+rVV10": 0.97, "HSE06-D3(BJ)": 1.16, "rev-vdW-DF2": 0.83, "RPBE": 0.34, "ωB97M-V": 0.93}, {"member": "NiO", "note": "[Ni's share of the crystal] + 2 Hacnac → Ni(acnac)₂ + H₂O. The Ni ion's spin changes, on which methods differ much.", "r²SCAN+rVV10": 0.06, "HSE06-D3(BJ)": 0.31, "rev-vdW-DF2": -0.75, "RPBE": -0.96, "ωB97M-V": 0.34}], "agreement": {"margin": 0.03, "all methods but RPBE": {"on_each_member's_sign": {"agree": 1, "disagree": 2}, "on_each_pair's_order": {"agree": 2, "disagree": 1}}, "all methods": {"on_each_member's_sign": {"agree": 1, "disagree": 2}, "on_each_pair's_order": {"agree": 2, "disagree": 1}}, "HSE06-D3(BJ) against r²SCAN+rVV10": {"on_each_member's_sign": {"agree": 2, "disagree": 0, "too_close_to_tell": 1}, "on_each_pair's_order": {"agree": 2, "disagree": 1}, "mean_difference": 0.28, "mean_absolute_difference_as_percent_of_the_mean_size": 80.0, "mean_absolute_difference_in_changes_between_members_as_percent_of_their_mean_size": 21.2}, "rev-vdW-DF2 against r²SCAN+rVV10": {"on_each_member's_sign": {"agree": 1, "disagree": 1, "too_close_to_tell": 1}, "on_each_pair's_order": {"agree": 2, "disagree": 1}, "mean_difference": -0.543, "mean_absolute_difference_as_percent_of_the_mean_size": 155.2, "mean_absolute_difference_in_changes_between_members_as_percent_of_their_mean_size": 67.7}, "ωB97M-V against r²SCAN+rVV10": {"on_each_member's_sign": {"agree": 2, "disagree": 0}, "on_each_pair's_order": {"agree": 1, "disagree": 0}, "mean_difference": 0.12, "mean_absolute_difference_as_percent_of_the_mean_size": 31.1, "mean_absolute_difference_in_changes_between_members_as_percent_of_their_mean_size": 35.2}, "RPBE against r²SCAN+rVV10": {"on_each_member's_sign": {"agree": 1, "disagree": 1, "too_close_to_tell": 1}, "on_each_pair's_order": {"agree": 2, "disagree": 1}, "mean_difference": -0.847, "mean_absolute_difference_as_percent_of_the_mean_size": 241.9, "mean_absolute_difference_in_changes_between_members_as_percent_of_their_mean_size": 39.4}}}]}